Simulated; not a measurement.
{"formula": "Ca5La", "space_group": "P-6m2", "property": "plasma frequency and Fermi velocity", "method": {"name": "r²SCAN", "program": "The DFT code and BoltzTraP2 26.3.1", "known_error": "In our tests on 28 metals, its plasma frequencies missed the measured ones by 13% in the median and were mostly too high, most of all in the magnets Fe and FeSn, at 1.7 and 2.6 times the measured."}, "notes": ["BoltzTraP2 interpolated the bands from 324 irreducible k-points. The sums over the Fermi surface are at 300 K, without spin–orbit coupling. The plasma frequency is Drude's, unscreened. All electrons are taken to have one mean free path λ, which isn't calculated. Correlations that make electrons heavier are left out.", "These are the figures of the magnetic order that is given, and can change much with that order.", "The remaining notes are on the crystal's structure and ground state.", "r²SCAN can give a metal moments that are too large, or that the real one lacks, and can choose the wrong order."], "caution": "Some of these results are doubtful; see the notes after them.", "values": {"plasma_frequency_eV": 1.22, "rms_fermi_velocity_1e5_m_per_s": 2.43, "resistivity_times_mean_free_path_1e-16_ohm_m2": 91.9, "lowest_plasma_frequency_eV": 0.13, "highest_plasma_frequency_eV": 1.49, "resistivity_times_mean_free_path_along_best_axis_1e-16_ohm_m2": 61.7, "resistivity_times_mean_free_path_along_worst_axis_1e-16_ohm_m2": null}, "structure": {"cell": {"a": 3.918, "c": 19.189}, "sites": [["Ca", "1a", 0, 0, 0], ["Ca", "2g", 0, 0, 0.336], ["Ca", "2h", "1/3", "2/3", 0.1673], ["La", "1d", "1/3", "2/3", 0.5]], "relaxed_in": "r²SCAN", "starting_structure": "a calculated one from the Alexandria database"}, "ground_state": {"method": "r²SCAN", "program": "dft", "energy_above_hull_meV_per_atom": 5, "magnetic_order": "antiferromagnetic"}, "notes_on_the_results": {"notes": ["The plasma frequency is 1.49 eV in the ab plane and 0.13 along c, with a root mean square of 1.22. On their own k-mesh, these sums have 0.41 states per eV and atom at the Fermi level.", "The resistivity times λ is 61.7 × 10⁻¹⁶ Ω m² in the ab plane and 3800 along c, with a harmonic mean of 91.9. A product of over 999 isn't given as a value, since it is only rough, and the k-mesh's noise can make it far too low.", "A plasma frequency under 0.2 eV may be mostly the k-mesh's noise."]}, "run_times": {"this_property": ["r²SCAN single point with band energies, 7 runs (12 atoms, 338 k-points, spin-polarised): from 84 s (bands at 112 k-points) to 2.9 min (bands at 320 k-points) on 16 vCPUs (AMD EPYC), summing to 15 min.", "BoltzTraP2, band interpolation and Boltzmann transport, 4 runs (12 atoms): from 4 s (38 bands, 38 irreducible k-points) to 7 s (38 bands, 324 irreducible k-points) on 4 vCPUs (AMD EPYC), summing to 19 s.", "Together these used 4.0 vCPU-hours."]}}